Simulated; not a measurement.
{"formula": "Pr2Ru2O7", "space_group": "Fd-3m", "property": "lattice thermal conductivity", "of": {"temperature_K": 600}, "method": {"name": "the phonons' Boltzmann equation with three-phonon, four-phonon and isotope scattering but none by spins, and wave-like tunnelling between branches, on forces from r²SCAN", "program": "Our DFT code, phono3py 4.13 and FourPhonon 1.3, with our own scripts for the force constants", "known_error": "Our test against measurement left out runs that failed such a check."}, "notes": ["The crystal is taken as perfectly ordered, and any mixing of its elements on one kind of site, as in a solid solution, would usually lower the conductivity, and greatly if their masses differ widely.", "Wavevectors q are in the reciprocal axes of the conventional cell.", "Our tests of these vibrations against measurement had no crystal with a partly filled 4f shell in the core.", "The remaining notes are on the crystal's structure and ground state.", "Pr is calculated as trivalent, with its 4f electrons held in the core, so their moment and levels are left out. Its PAW file is pslibrary's, regenerated with an added f projector that was set by agreement with VASP.", "Pr's filled 4f level can really lie above the anions' bands, and narrow the gap greatly.", "r²SCAN can choose the wrong magnetic order, or give one to a crystal that really has none."], "caution": "Some of these results are doubtful; see the notes after them.", "structure": {"origin_choice": 2, "cell": {"a": 10.439}, "sites": [["Pr", "16c", 0, 0, 0], ["Ru", "16d", 0.5, 0.5, 0.5], ["O", "8a", 0.125, 0.125, 0.125], ["O", "48f", 0.4207, 0.125, 0.125]], "relaxed_in": "r²SCAN", "starting_structure": "a calculated one from the Materials Project"}, "values": {"conductivity_W_per_m_K": null}, "ground_state": {"method": "r²SCAN", "program": "our DFT code", "energy_above_hull_meV_per_atom": 12, "magnetic_order_without_4f_moments": "antiferromagnetic", "kind_of_order_is_decided_in_this_method": false}, "notes_on_the_results": {"notes": ["The conductivity isn't settled, since the fitted force constants miss the cubic forces by 31.4%, where the limit is 25%. That is a failure of the fit, which in a magnet or a metal can come of the electrons changing their state as the atoms move.", "The solution itself came to 2.83 W/(m K), as a mean over directions. That and the figures below may be far off, and count as no values. The force constants were fitted to the forces in 18 randomly displaced supercells, without the long-range forces of Born charges, for which the crystal's gap in r²SCAN is too narrow.", "The forces are those of the antiferromagnetic state that was calculated, at 0 K. Its spins then have less symmetry than the crystal, so the fit averages the force constants over their domains, and misses the harmonic forces by 5.9%. Heat that the spins carry is left out, and so is their scattering of phonons. That scattering would lower the lattice's part, above all where the spins are disordered. In our test at 300 K, MnF₂, MnO and MnTe, and NiO and Fe₂O₃ with a U, came out at 0.7 to 1.4 times their measured conductivities, but Cr₂O₃ at 3.4 times.", "The heat capacity is 3.01 MJ/(m³ K). In displacements as large as classical thermal motion's, the cubic forces are 21% of the harmonic ones. The strongest bonds set that figure, which says little of a loosely held atom. Over all the modes, most of which carry little heat, the phonons' widths are on average 5.6% of their frequencies. Four-phonon collisions make 17% of the scattering of those that carry the heat.", "Half of the heat is carried by phonons below 57 cm⁻¹, and nine tenths below 249, in a spectrum that reaches 627. Half is carried by free paths of over 38 nm, in modes that hold 0.23% of the heat capacity. Half is carried by phonons that are faster than 3.2 km/s, and half by those that live longer than 8.0 ps. These medians follow whichever modes still carry the heat, so more scattering can raise them.", "By frequency, in steps of 50 cm⁻¹ from zero, the shares of the heat are 37, 37, 4, 6, 5, 3, 1, 1 and 1%, with 4% above 450. By branch, counted from the lowest at each wavevector, the first 6 carry 21, 18, 3, 2, 2 and 27%, and the other 60 together 28%.", "These are the 8 modes with the largest shares of the heat on this mesh of 343 wavevectors, each with its number of equivalent wavevectors, its frequency, speed and lifetime, and their joint share: branch 6 at q = (1/7, 1/7, 1/7), ×8, 52 cm⁻¹, 6.3 km/s, 11 ps, 11.9%; branch 1 at q = (1/7, 1/7, 1/7), ×8, 27 cm⁻¹, 3.2 km/s, 40 ps, 11.3%; branch 2 at q = (1/7, 1/7, 1/7), ×8, 27 cm⁻¹, 3.2 km/s, 40 ps, 11.3%; branch 6 at q = (2/7, 0, 0), ×6, 57 cm⁻¹, 5.9 km/s, 14 ps, 9.5%; branch 1 at q = (2/7, 2/7, 0), ×12, 40 cm⁻¹, 2.8 km/s, 22 ps, 5.3%; branch 6 at q = (2/7, 2/7, 0), ×12, 81 cm⁻¹, 5.4 km/s, 4.6 ps, 4.2%; branch 1 at q = (2/7, 0, 0), ×6, 33 cm⁻¹, 3.4 km/s, 11 ps, 2.5%; branch 2 at q = (2/7, 0, 0), ×6, 33 cm⁻¹, 3.4 km/s, 11 ps, 2.5%. The modes nearest Γ also stand for the longer waves that the mesh misses, so their shares, and those of the lowest frequencies, depend on the mesh. The four-phonon rates are sampled at random, so the lifetime and share of a mode that is scattered mostly that way can be far off.", "It would be 19% higher without four-phonon scattering, the same with one isotope of each element, and the same by relaxation times. Tunnelling between modes gives 21% of it, or 0.59 W/(m K), which is left out of the shares of the heat above. Our own correction for the longest sound waves, which phono3py's mesh samples poorly, gives 17% of the conductivity. In grains of 100 nm, whose walls scatter every phonon, it is 2.10 W/(m K), or 74% as much. That includes 0.59 W/(m K) of tunnelling, which was calculated again with the walls' scattering added to the modes' widths. Of the heat in those grains, tunnelling aside, half is carried below 70 cm⁻¹ and nine tenths below 303, and the lowest three branches carry 33%. Tunnelling isn't calculated again for the mean values without four-phonon scattering and with one isotope of each element, but is held at 0.59 W/(m K).", "By the fitted force constants, the lowest optical mode at Γ is 44 cm⁻¹, with 97% of its kinetic energy on Pr; and the lowest mode of the waves that double the cell, at L, is 49 cm⁻¹, moving the atoms mostly across the wavevector, with 99% of its kinetic energy on Pr. A mode can be low because its atoms are heavy, so these shares needn't show which atom is held most loosely.", "At 600 K its phonons are strongly damped. Heat then also shifts their frequencies, which is left out, and can change the value by a third or more. The 4f levels of Pr, which scatter phonons and hold heat in a real crystal, are left out.", "A separate calculation of its harmonic spectrum, by frozen waves, found no imaginary mode at its own wavevectors.", "The remaining notes are on the crystal's structure and ground state.", "The magnetic order is undecided, since the states that were compared may fill their orbitals differently.", "In its magnetic order, a distortion shifts atoms by up to 0.02 Å, which is averaged out in the structure that is given.", "Without a U, the gap in r²SCAN of a compound with moments on an open d shell can be several times too narrow.", "The ground state leaves out spin–orbit coupling, which is strong on Ru, and can change or remove the moments, and with them the order and any gap."]}, "run_times": {"this_property": ["Drawing of randomly displaced supercells: 2 s on 4 vCPUs (AMD EPYC).", "Our DFT code, r²SCAN single point, 20 runs (spin-polarised): from 5.2 min (176 atoms, 2×2×2 k-mesh) to 24 min (132 atoms, 48 k-points) on 16 vCPUs (AMD EPYC), summing to 3.4 h.", "Our DFT code, r²SCAN single point, 2 runs (220 atoms, 3×3×3 k-mesh, spin-polarised): 15 to 16 min each on 32 vCPUs (AMD EPYC).", "phono3py and FourPhonon, phonon Boltzmann transport with three-phonon scattering and randomly sampled four-phonon processes, after a fit of force constants to given forces (22 atoms, 343 three-phonon q-points): 70 s on 16 vCPUs (AMD EPYC).", "Together these used 71 vCPU-hours."]}}